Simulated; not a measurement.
{"formula": "CaMgAu2Al2", "space_group": "P-3m1", "property": "plasma frequency and Fermi velocity", "method": {"name": "r²SCAN", "program": "The DFT code and BoltzTraP2 26.3.1", "known_error": "In our tests on 28 metals, its plasma frequencies missed the measured ones by 13% in the median and were mostly too high, most of all in the magnets Fe and FeSn, at 1.7 and 2.6 times the measured."}, "notes": ["BoltzTraP2 interpolated the bands from 211 irreducible k-points. The sums over the Fermi surface are at 300 K, without spin–orbit coupling. The plasma frequency is Drude's, unscreened. All electrons are taken to have one mean free path λ, which isn't calculated. Correlations that make electrons heavier are left out."], "structure": {"cell": {"a": 4.434, "c": 7.136}, "sites": [["Ca", "1a", 0, 0, 0], ["Mg", "1b", 0, 0, 0.5], ["Au", "2d", "1/3", "2/3", 0.2967], ["Al", "2d", "1/3", "2/3", 0.6974]], "relaxed_in": "r²SCAN", "starting_structure": "a calculated one from the Alexandria database"}, "values": {"plasma_frequency_eV": 5.99, "rms_fermi_velocity_1e5_m_per_s": 9.28, "resistivity_times_mean_free_path_1e-16_ohm_m2": 13.2, "lowest_plasma_frequency_eV": 3.44, "highest_plasma_frequency_eV": 6.92, "resistivity_times_mean_free_path_along_best_axis_1e-16_ohm_m2": 10.3, "resistivity_times_mean_free_path_along_worst_axis_1e-16_ohm_m2": 31.4}, "ground_state": {"method": "r²SCAN", "program": "dft", "energy_above_hull_meV_per_atom": 19, "magnetic_order": "none"}, "notes_on_the_results": {"notes": ["The plasma frequency is 6.92 eV in the ab plane and 3.44 along c, with a root mean square of 5.99. On their own k-mesh, these sums have 0.32 states per eV and atom at the Fermi level.", "The resistivity times λ is 10.3 × 10⁻¹⁶ Ω m² in the ab plane and 31.4 along c, with a harmonic mean of 13.2."]}, "run_times": {"this_property": ["r²SCAN single point with band energies, 2 runs (6 atoms, 450 k-points): 11 s (bands at 82 k-points) and 18 s (bands at 211 k-points) on 4 vCPUs (AMD EPYC).", "r²SCAN single point with band energies (6 atoms, 450 k-points, bands at 320 k-points): 9 s on 16 vCPUs (AMD EPYC).", "BoltzTraP2, band interpolation and Boltzmann transport, 2 runs (6 atoms, 5 bands): 7 s (211 irreducible k-points) and 8 s (82 irreducible k-points) on 4 vCPUs (AMD EPYC).", "Together these used 5.3 vCPU-minutes."]}}